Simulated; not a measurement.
{"property": "adsorption energy", "adsorbate": "SiHCl3", "adsorbate_name": "trichlorosilane", "adsorbate_formula": "HCl3Si", "surface": "amorphous SiO₂ with 4.1 OH per nm²", "series": ["Adsorption of the chlorosilanes on amorphous SiO₂ with 4.1 OH per nm², changing the number of Cl", "Adsorption of SiHCl3 on hydroxylated amorphous oxides, changing the oxide", "Adsorption of SiHCl3 on hydroxylated SiO₂, changing its form and face", "Adsorption of SiHCl3 on the metals, nitrides and oxides that meet in selective deposition, changing the surface", "Adsorption of SiHCl3 on amorphous SiO₂, changing how the surface is ended"], "definition": "The energy of the slab with one adsorbate, less those of the relaxed clean slab and the free adsorbate, so that a negative one means binding. It has no zero-point, thermal or spin–orbit term.", "method": "Plane-wave PAW DFT, with a dipole correction and Gaussian smearing of 0.01 eV, extrapolated to none. r²SCAN+rVV10 relaxed the slabs at a cutoff of 570 eV with the Γ point. rev-vdW-DF2, RPBE-D3, HSE06-D3 and ωB97M-V are self-consistent single points on those structures, at 510 eV (570 for ωB97M-V). D3 is the dftd3 library's, with zero damping for RPBE and Becke–Johnson damping for HSE06. The free adsorbate is in a box, at Γ. The DFT code's cutoffs are the middle of a smooth edge, and its single points have its search for lower electronic states. The slab's runs have no spin, and that with the adsorbate was tested for a magnetic state.", "slab": "The slab was cut from a glass that the learned potential PET-MAD-S 1.6 quenched from the melt, and that r²SCAN+rVV10 relaxed to zero stress. Its lower part is held, and the cut bonds there are capped with H or OH. That potential chose which silanols to condense, and annealed the top, and r²SCAN+rVV10 then chose among several forms. Its cell has 60 O, 29 Si and 12 H, and one adsorbate on one side, which is 0.69 per nm².", "search": "The learned potential PET-MAD with D3 and another learned potential proposed poses from 208 starts and 48 further moves. DFT took a few steps in 10 trials, and went on to relax 4. The search was for the whole molecule, and didn't look for its reactions, whose products may lie much lower. Starts were put in contact, so a barrier may lie between the gas and a structure here.", "known_errors": "Against 14 measured energies of small molecules on hydroxylated silica, r²SCAN+rVV10 failed our check. It missed them by 0.51 eV on average (95% of their mean), mostly binding too strongly, and changes between like cases by 0.30 eV (326%). The other methods' errors in the energies were 83% in rev-vdW-DF2, 78% in RPBE-D3, 101% in HSE06-D3 and 93% in ωB97M-V. All but one of those cases set a powder against the best site of a small patch of glass, which has deep hollows and strained Si. They leave out additions across a Si–O bond, by a rule made after the first results. On quartz, the one crystal, r²SCAN+rVV10's error was 5%. None of those adsorbates had Cl or Si. In 76 adsorptions of molecules on silicon and, less often, its oxide and nitride, mostly weak ones, the mean differences from our values corrected to CCSD(T) were 8% (0.05 eV) for r²SCAN+rVV10, 10% for rev-vdW-DF2, 12% for ωB97M-V, 15% for RPBE-D3 and 17% for HSE06-D3. In 70 random cases, two searches that were at least as thorough as this one differed by over 0.05 eV in five (by up to 1.2 eV, or about 50%), and in a sixth only one of them found a minimum with the molecule whole. So a lower structure is missed in a few per cent or more. In 25 cases, 1.3 to 2 times the area moved the energy by 0.02 eV on average (1%), and 0.19 at most. In 27 cases on nine crystalline faces, a slab half as thick again moved it by 0.01 eV on average (1%) and 0.08 at most, but on rutile TiO₂(110) the thickness moved it by up to 0.3 eV (12%). ", "notes": ["This is one patch of 1.5 nm² of one glass, whose sites differ from each other and from other patches'. It has strained small rings, and hollows about 5 Å deep.", "The energies here count from a higher, metastable form."], "adsorption_energy_eV": {"r²SCAN+rVV10": -0.63, "rev-vdW-DF2": -0.58, "RPBE-D3": -0.59, "HSE06-D3": -0.78, "ωB97M-V": -0.68}, "agreement": "The 5 functionals agree on the sign. They span 0.20 eV, or 32% of r²SCAN+rVV10's value.", "log10_of_the_desorption_rate_per_s": {"about": "Only an estimate, which takes the binding energy for the barrier. Its prefactor of 1e16 per second is assumed, and could be off by two or three powers of ten. Each 0.1 eV of error in the energy is about another, and r²SCAN+rVV10 mostly binds too strongly, so the true rate is probably higher, and may lie outside the range. A reaction may come first.", "150 °C": {"r²SCAN+rVV10": 8, "range_over_the_functionals": [7, 9]}, "300 °C": {"r²SCAN+rVV10": 10, "range_over_the_functionals": [9, 11]}}, "in_r²SCAN+rVV10": {"geometry": {"about": "A bond here is a distance within 0.4 Å of the sum of two covalent radii, or 0.3 Å with H.", "binding": "No atom of it is within bonding distance of the surface. It accepts 1 hydrogen bond.", "hydrogen_bonds_ang": [{"surface O–H···Cl": 2.56}], "height_of_its_lowest_Cl_over_the_outermost_O_ang": -1.87, "its_most_changed_bonds_free_and_adsorbed_ang": {"Si–Cl": [[2.03, 2.057], [2.03, 2.024], [2.03, 2.026]], "Si–H": [[1.466, 1.462]]}, "largest_move_in_the_slab_but_for_H_ang": {"O": 0.11}, "shortest_distance_to_its_periodic_images_ang": 9.14}, "parts_of_the_energy_eV": {"straining_the_slab": 0.01, "straining_the_adsorbate": 0.01, "joining_the_two_in_those_shapes": -0.65}, "rVV10's_term_within_the_whole_eV": -0.39, "bader_charges_e": {"net_on_the_adsorbate's_atoms": 0.02, "at_its_closest_bonds_before_and_after": {"surface H (which had bonds to 1 O)": [0.62, 0.63], "adsorbate Cl (which had bonds to 1 Si)": [-0.77, -0.77]}}, "dipole_of_the_free_adsorbate_debye": 0.76, "shift_of_the_vacuum_level_on_adsorption_eV": -0.11, "vibrations": {"about": "Harmonic and unscaled. The slab is fixed. Modes against the surface are rough, and those under 100 cm⁻¹ aren't listed.", "free_per_cm": [2303, 805, 803, 595, 593, 489, 250, 173, 173], "adsorbed_per_cm": [2325, 794, 783, 597, 569, 481, 247, 176, 173], "change_of_zero_point_energy_on_adsorption_eV": 0.01}, "other_relaxed_structures": [{"binding": "No atom of it is within bonding distance of the surface, and it has no ordinary hydrogen bond.", "energy_from_the_same_zero_eV": -0.59}], "structure": {"about": "In Å, from the slab's nearest atom, with z along the outward normal.", "cell_ang": [[12.048, 0.0, 0.0], [-0.184, 12.041, 0.0], [0.0, 0.0, 32.0]], "adsorbate": ["Si 4.05 -0.67 -0.12", "H 5.00 -0.75 0.98", "Cl 3.34 -2.51 -0.61", "Cl 4.89 0.20 -1.74", "Cl 2.46 0.49 0.50"], "nearest_atoms_of_the_slab": ["H 0.00 0.00 0.00", "O 7.37 -2.03 0.12", "H 7.68 -1.10 0.01", "O -0.79 0.50 -0.20", "O 7.29 -2.06 -2.53", "O 4.28 2.21 -4.46", "O 2.11 2.38 -2.35", "O 0.30 2.94 -0.62", "O 6.39 -4.10 -1.09", "O 2.09 -2.90 -3.83", "O 3.09 -5.23 -2.77", "O 1.83 -0.25 -3.38", "O 7.27 2.58 -0.66", "O 8.08 1.23 -2.87", "Si 8.39 1.64 -1.31", "Si -0.70 1.79 -1.20", "O 6.55 3.18 -3.55", "O 8.51 0.28 -0.41"]}}, "orbital_levels_from_the_vacuum_eV": {"about": "A thin slab's edges differ from a thick crystal's, and may be those of either face. An empty level within 1.2 eV of the vacuum is left out.", "r²SCAN+rVV10": {"clean_slab_over_the_whole_zone": {"highest_filled": -8.15, "lowest_empty": -1.94}, "free_adsorbate": {"highest_filled": -8.33}, "with_the_adsorbate_on_the_mesh": {"highest_filled": -8.12, "lowest_empty": -1.81, "shares_of_those_on_the_adsorbate": [0.11, 0.04]}}, "HSE06": {"clean_slab_over_the_whole_zone": {"highest_filled": -9.09, "lowest_empty": -1.75}, "free_adsorbate": {"highest_filled": -9.01}, "with_the_adsorbate_on_the_mesh": {"highest_filled": -8.9, "lowest_empty": -1.59, "shares_of_those_on_the_adsorbate": [0.84, 0.04]}}}, "runs_below": "They are those on the slab with its adsorbate, and any that ran out of memory. The references' had like inputs, and are left out with their warnings. The first steps were stopped after six on purpose, which the DFT code can call a failure.", "run_times": ["relaxations with a learned potential, and not DFT (106 atoms): 32 s on one shared H100.", "search for poses with the learned potential PET-MAD-S 1.6.0 and D3 (106 atoms): 1,295 s on 16 vCPUs (AMD EPYC).", "r²SCAN+rVV10 first steps from several poses in the DFT code, 3 runs (106 atoms): 175 to 398 s each on 8 vCPUs (AMD EPYC).", "r²SCAN+rVV10 relaxation, 4 runs (106 atoms): 43 to 147 s each on 8 vCPUs (AMD EPYC).", "r²SCAN+rVV10 forces at displaced structures, for vibrations, in the DFT code (106 atoms): 1,128 s on 8 vCPUs (AMD EPYC).", "r²SCAN+rVV10 single point, 3 runs (106 atoms): 109 to 268 s each on 8 vCPUs (AMD EPYC).", "rev-vdW-DF2 and RPBE single points (106 atoms): 35 s on 8 vCPUs (AMD EPYC).", "HSE06 single point (106 atoms): 13 s on one H200.", "ωB97M-V single point (106 atoms): 16 s on one H200."]}